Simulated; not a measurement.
{"formula": "LaCu2", "space_group": "P6/mmm", "property": "a structure, formation energy and energy above competing phases from up to four learned potentials", "method": {"name": "a look by learned potentials, starting from the crystal as relaxed in r²SCAN", "program": "UPET 0.3.1; MACE 0.3.16; ASE 3.30", "run_in": "the learned potential PET-MAD", "as_run": ["Learned potentials relaxed the crystal again, with its symmetry kept, so the structure and all values here come from their relaxations and not from DFT's. They give no moments and no gap. This is PET-MAD's structure."], "in_general": "Up to four learned potentials, and not DFT, relax the crystal, its elements and its likeliest competing phases: PET-MAD 1.6 and PET-OMATPES, which learned r²SCAN, and PET-OMat and MACE-MPA-0, which learned PBE. The first that suits it gives the values. None has dispersion or tells magnetic orders apart. For nine in ten dense, nonmagnetic crystals, volume was within 1% of r²SCAN's, and energy above competing phases within 25 meV per atom. ASE relaxes each structure, and our own scripts compare their energies. A gas is taken as a solid, with a fixed correction to r²SCAN's gas in the potentials that learned that functional."}, "notes": ["potential | learned from | space group | volume (Å³ per atom) | formation energy (eV per atom) | height above the lowest mixture (meV per atom)", "Fixed settings of the potentials' relaxations of a crystal and its competing phases, unless a run says otherwise: BFGS moves the atoms and the cell together, in steps of up to 0.15 Å, until the forces are under 0.003 eV/Å or ten energies in a row lie within 0.04 meV per atom. It stops after 300 steps, or fewer in a cell of over 20 atoms, and has then settled only if its energy moved by under 2 meV per atom in the last fifth of those steps."], "structure": {"cell": {"a": 4.297, "c": 3.872}, "sites": [["La", "1a", 0, 0, 0], ["Cu", "2d", "1/3", "2/3", 0.5]], "relaxed_in": "r²SCAN", "starting_structure": "a measured one from the Crystallography Open Database"}, "values": {"volume_in_a_learned_potential_at_its_own_relaxed_structure_in_Å³_per_atom": 20.39, "formation_energy_in_a_learned_potential_at_its_own_relaxed_structures_in_eV_per_atom": -0.198, "energy_above_competing_phases_in_a_learned_potential_at_its_own_relaxed_structures_in_meV_per_atom": -22}, "notes_on_the_results": {"notes": ["Learned potentials relaxed the crystal again, with its symmetry kept, so the structure and all values here come from their relaxations and not from DFT's. They give no moments and no gap. This is PET-MAD's structure.", "Relaxed LaCu₂: space group P6/mmm, 3 atoms in the primitive cell, 20.39 Å³ per atom, 7.22 g/cm³", "{\"group\": \"P6/mmm\", \"cell\": {\"a\": 4.313, \"c\": 3.797}, \"sites\": [[\"La\", \"1a\", 0, 0, 0], [\"Cu\", \"2d\", \"1/3\", \"2/3\", 0.5]]}", "Neighbours: La has 12 Cu at 3.13 Å and 2 La at 3.80 Å. Cu has 3 Cu at 2.49 Å and 6 La at 3.13 Å.", "PET-MAD | r²SCAN | P6/mmm | 20.39 | −0.198 | −22", "PET-OMATPES | r²SCAN | P6/mmm | 20.59 | −0.206 | −33", "PET-OMat | PBE | P6/mmm | 20.71 | −0.225 | −36", "MACE-MPA-0 | PBE | P6/mmm | 21.10 | −0.226 | −34", "Each potential's energies are on its own scale. It relaxed the elements too, and the listed phases that were likeliest to compete: 12 compounds of other formulas. In PET-MAD the energy above these competing phases is −22 meV per atom, which is the height above the mixture.", "In PET-MAD, PET-OMATPES and MACE-MPA-0, the lowest mixture is 71% La₂Cu₃ (from Alexandria, space group Cmcm) and 29% LaCu₅ (from the Materials Project, space group P6/mmm), by atoms. In PET-OMat, it is 67% La₂Cu₃ (from Alexandria, space group Cmcm) and 33% LaCu₄ (from the Materials Project, space group I-4m2), by atoms.", "Relaxing the crystal took 6 steps in PET-MAD, 5 steps in PET-OMATPES (from PET-MAD's result), 6 steps in PET-OMat and 8 steps in MACE-MPA-0."]}, "run_times": {"this_calculation": ["The learned potentials MACE-MPA-0, PET-MAD, PET-OMat and PET-OMATPES, relaxation in each, 17 runs: from 24 s (3 atoms) to 59 s (45 atoms) on 4 vCPUs (AMD EPYC), summing to 11 min."]}}